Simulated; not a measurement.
{"subject": "A step of wet etching: the Si–O bond of SiF₃–OSiH₃, attacked in water by OH⁻ with N(CH₃)₄⁺, with 3 further water molecules", "context": "The cluster is a free molecule that stands for one site of SiO₂, with no lattice to hold it. The etchant is met in concentrated TMAH. Clusters and etchants are crossed systematically, so this needn't be a workable etch, and one step's rate isn't a film's etch rate.", "cluster_smiles": "F[Si:1](F)(F)[O:2][SiH3]", "etchant_smiles": "[OH-:3].C[N+](C)(C)C", "numbered_atoms": "1 is the centre, 2 leaves it, and 3 or an atom like it attacks. Protons on N, O, S and halogens are free to move, so the names are of the starting forms.", "total_charge": 0, "method": {"search": "A learned potential (OrbMol-v2), with a correction for the solvent that we fitted to DFT, searched at random for the complexes, intermediates and saddles, with protons passing directly or by way of the other molecules. It kept only paths on which the named etchant breaks the named bond, though a water may bind the centre too, and which leave the cluster's other bonds whole. So an attack by another of the molecules, on another bond or on a capping group may be faster. Most of that search ran on a quicker network that we taught to copy the potential, which then refined the lowest. All structures are closed shells, so no path by way of radicals, or of the solid's own electrons and holes, was searched.", "structures_and_vibrations": "B3LYP-D4 in PySCF, in a C-PCM continuum of water with SMD's radii (but at least 2 Å for metals), then converged the lowest candidates, followed each saddle downhill to both its ends by relaxations in short steps, and gave the vibrations, by differences of its forces. Its basis is def2-SVP on H to F, and def2-TZVP on heavier atoms without the main groups' f functions, with diffuse functions on N, chalcogens and halogens. Every structure, vibration and energy here is from DFT or beyond. ", "energies": "Final energies are single points by PySCF, in the def2-TZVPD basis with density fitting, in SMD's continuum of water at 25 °C, with SMD18's radii for Br and I and at least 2 Å for each metal. Elements past Kr have def2's scalar-relativistic core potentials, and there is no other relativity, no spin–orbit coupling and no counterpoise correction. The second continuum is C-PCM, with 1.2 times the van der Waals radii (1.32 Å for H, and at least 2.4 Å for metals) and no surface tensions. The values in a vacuum are on the same structures. There most ions with two or more negative charges don't bind their last electrons, which only the basis holds in. CCSD(T) is a composite estimate of its basis limit in a vacuum, with ωB97M-V's solvation energy added: Hartree–Fock in quadruple zeta, MP2's correlation extrapolated from triple and quadruple zeta (both by PySCF), and Psi4's DLPNO-CCSD(T) less its local MP2 in triple zeta, with its normal cut-offs, but for a tight one on pairs and looser ones on triples. The bases are jun-cc-pV(n+d)Z for H, B to F and Al to Cl, cc-pwCVnZ for the d block, and aug-cc-pwCVnZ less its highest diffuse shell for the heavier p block, with core potentials from Cu on. The d block's outer cores and the heavier p block's d shells are correlated, and other cores are frozen. On 14 small reactions of ours, the local approximation was 0.014 eV (0.6% of their mean size) from canonical CCSD(T) on average, and at most 0.04 eV (3%), and bound every complex a little too weakly.", "charges_and_bond_orders": "Charges, Wiberg's bond orders (both in intrinsic atomic orbitals) and frontier levels are ωB97M-V's in SMD. Atoms are numbered by their lines in that point's own structure, and angles are in degrees.", "free_energies": "A free energy adds to each method's energy the zero-point and thermal terms of a rigid rotor and harmonic oscillator, with Grimme's free-rotor entropy for soft modes, at 1 mol/L. Each state is the lowest arrangement that was found for it, with no symmetry number or entropy of conformers, so values are for one bond. Changes of conformer and of hydrogen bonds, the moves of protons away from an intermediate's centre or within the reactants' and products' complexes, and a metal's uptake of water are all taken to be fast.", "barriers_and_rates": "The barrier is the largest rise in free energy along the path, from the separate reactants, their complex, or any intermediate that is reached before that rise's top. B3LYP-D4, with estimated thermal terms, judges which minima off the path are so reached. But where such a minimum seemed deep enough to raise the barrier, and its way in lay within about 30 kJ/mol of that top, ωB97M-V at 25 °C settles it for all methods. Every method's barrier is along the path that is lowest by ωB97M-V, which needn't be its own lowest. Rates are Eyring's, with no tunnelling or recrossing. The continuum is that of pure water at 25 °C at every temperature, which is a rough stand-in for a hot or concentrated bath, and its own entropy is counted in the energy. Bringing molecules together costs a gas's entropy here, so a barrier from the separate reactants probably grows too fast with temperature, by roughly 15 kJ/mol in 100 K, and these rates give no reliable activation energy."}, "known_errors": "These calculations missed their check against measurements, in every method. On 31 measured rates of molecules in water, ωB97M-V's barriers are 13 kJ/mol (17%) off on average, which is over a hundredfold in rate. It orders 49 of 53 clearly different pairs of molecules' rates rightly, but its differences are about as far off as the measured ones are large. Against 19 etch rates of Si, Ge and their compounds, each taken as one site's barrier, it's 27 kJ/mol (30%) off, and orders only 16 of 21 clear pairs rightly, so it doesn't predict selectivities. Its 22 activation energies are 30 kJ/mol (51%) too low on average. No molecule tested an oxidation, fluoride's attack on Si, or any bond of Si or Ge but Si–O, and nothing tested HfO₂, ZrO₂, a low-k film or any III–V compound but AlN. For Si–O bonds, ωB97M-V's barriers are 13 kJ/mol (19%) too high on average for four methylsiloxanes with H₃O⁺ and OH⁻, but 30 (30%) too low against six etch rates of silica. Water's own path also runs in such a bath, so a barrier above water's doesn't mean that this etchant slows the step. In our own tests, three new searches in place of the one, with an earlier and less thorough way of following them up, moved 102 barriers by 4 kJ/mol (6%) on average, 13 of them by over 10, and by at most 26. Converging and vibrating the structures again in a triple-zeta basis on every atom moved 21 smaller cases' barriers by 1.2 kJ/mol (1.4%) on average, and by at most 4. The forces leave out the grid's response. Adding it, on a finer grid, moved 34 structures' free energies by 0.3 kJ/mol on average (0.4% of a typical barrier), and by at most 3.", "separate_reactants": {"about": "The zero of every level is the cluster alone at 1 mol/L, and the etchant together with its waters at 1 mol/L, each in the continuum. That leaves out the coming together of C₄H₁₂N⁺ and OH⁻ from a dilute bath, whose free energy is +6 kJ/mol by ωB97M-V at 1 mol/L, from three waters round each.", "cluster": {"centre": "Si2", "centre's_charge": 2.16, "centre's_neighbours": [{"atoms": "Si2–O5", "group": "O(Si), which leaves", "length_ang": 1.569, "bond_order": 0.81, "charge": -1.02, "hydrogen_bonds_accepted": 0}, {"atoms": "Si2–F1", "group": "F", "length_ang": 1.585, "bond_order": 0.66, "charge": -0.57, "hydrogen_bonds_accepted": 0, "angle_from_the_leaving_atom": 112}, {"atoms": "Si2–F3", "group": "F", "length_ang": 1.586, "bond_order": 0.66, "charge": -0.57, "hydrogen_bonds_accepted": 0, "angle_from_the_leaving_atom": 112}, {"atoms": "Si2–F4", "group": "F", "length_ang": 1.586, "bond_order": 0.66, "charge": -0.57, "hydrogen_bonds_accepted": 0, "angle_from_the_leaving_atom": 112}], "highest_filled_eV": -11.712, "lowest_empty_eV": 0.612}, "etchant_with_its_waters": {"molecules": "C₄H₁₂N⁺ + OH⁻ + 3 H₂O", "highest_filled_eV": -9.823}}, "mechanism": "associative: the centre takes a new group, and the bond breaks afterwards", "lowest_path_found": [{"point": "the reactants' complex", "molecules": "Si₂H₃OF₃ + C₄H₁₂N⁺ + OH⁻ + 3 H₂O", "free_energy_at_25_C_kJ_per_mol": {"ωB97M-V": 30.2, "PBE0-D3(BJ)": 30.6, "r²SCAN-D4": 28.1, "LC-ωPBE-D3(BJ)": 31.3, "ωB97M-V in C-PCM": 37.4}, "energy_without_thermal_terms_by_ωB97M-V_kJ_per_mol": -21.2, "centre": "Si2", "centre's_charge": 2.13, "centre's_neighbours": [{"atoms": "Si2–O5", "group": "O(Si), which leaves", "length_ang": 1.575, "bond_order": 0.81, "charge": -1.01, "hydrogen_bonds_accepted": 0}, {"atoms": "Si2–F1", "group": "F", "length_ang": 1.583, "bond_order": 0.66, "charge": -0.56, "hydrogen_bonds_accepted": 0, "angle_from_the_leaving_atom": 111}, {"atoms": "Si2–F3", "group": "F", "length_ang": 1.584, "bond_order": 0.67, "charge": -0.56, "hydrogen_bonds_accepted": 0, "angle_from_the_leaving_atom": 111}, {"atoms": "Si2–F4", "group": "F", "length_ang": 1.584, "bond_order": 0.66, "charge": -0.56, "hydrogen_bonds_accepted": 0, "angle_from_the_leaving_atom": 111}], "imaginary_modes_counted_as_real_per_cm": ["5i"]}, {"point": "held point 1", "what": "No lower saddle was found for this part, in which Si2–O7 forms and H32 moves from O7 to O13. In its place this is the structure relaxed with Si2–O7 held apart, from which DFT falls to the bonded side when it's let go.", "force_left_on_that_bond_eV_per_ang": 0.08, "free_energy_at_25_C_kJ_per_mol": {"ωB97M-V": 26.9, "PBE0-D3(BJ)": 28.0, "r²SCAN-D4": 25.4, "LC-ωPBE-D3(BJ)": 28.3, "ωB97M-V in C-PCM": 29.5}, "energy_without_thermal_terms_by_ωB97M-V_kJ_per_mol": -25.0, "note": "By ωB97M-V, with the thermal terms, it lies under a neighbouring minimum, and so is no barrier from that side.", "centre": "Si2", "centre's_charge": 2.13, "centre's_neighbours": [{"atoms": "Si2–O5", "group": "O(Si), which leaves", "length_ang": 1.574, "bond_order": 0.81, "charge": -1.01, "hydrogen_bonds_accepted": 0}, {"atoms": "Si2–F1", "group": "F", "length_ang": 1.586, "bond_order": 0.66, "charge": -0.56, "hydrogen_bonds_accepted": 0, "angle_from_the_leaving_atom": 113}, {"atoms": "Si2–F3", "group": "F", "length_ang": 1.587, "bond_order": 0.66, "charge": -0.57, "hydrogen_bonds_accepted": 0, "angle_from_the_leaving_atom": 110}, {"atoms": "Si2–F4", "group": "F", "length_ang": 1.585, "bond_order": 0.66, "charge": -0.56, "hydrogen_bonds_accepted": 0, "angle_from_the_leaving_atom": 114}, {"atoms": "Si2–O7", "group": "OH₂", "length_ang": 3.367, "bond_order": 0, "charge": -0.86, "hydrogen_bonds_accepted": 0, "angle_from_the_leaving_atom": 71}], "other_imaginary_modes_counted_as_real_per_cm": ["20i"]}, {"point": "intermediate 1", "what": "an adduct", "molecules": "Si₂H₄O₂F₃⁻ + C₄H₁₂N⁺ + 3 H₂O", "free_energy_at_25_C_kJ_per_mol": {"ωB97M-V": -84.5, "PBE0-D3(BJ)": -74.2, "r²SCAN-D4": -78.0, "LC-ωPBE-D3(BJ)": -80.7, "ωB97M-V in C-PCM": -91.3}, "energy_without_thermal_terms_by_ωB97M-V_kJ_per_mol": -162.0, "centre": "Si2", "centre's_charge": 1.98, "centre's_neighbours": [{"atoms": "Si2–O5", "group": "O(Si), which leaves", "length_ang": 1.68, "bond_order": 0.64, "charge": -1.01, "hydrogen_bonds_accepted": 1}, {"atoms": "Si2–F1", "group": "F", "length_ang": 1.648, "bond_order": 0.59, "charge": -0.61, "hydrogen_bonds_accepted": 0, "angle_from_the_leaving_atom": 117}, {"atoms": "Si2–F3", "group": "F", "length_ang": 1.707, "bond_order": 0.5, "charge": -0.65, "hydrogen_bonds_accepted": 0, "angle_from_the_leaving_atom": 90}, {"atoms": "Si2–F4", "group": "F", "length_ang": 1.716, "bond_order": 0.48, "charge": -0.65, "hydrogen_bonds_accepted": 0, "angle_from_the_leaving_atom": 90}, {"atoms": "Si2–O7", "group": "OH", "length_ang": 1.653, "bond_order": 0.74, "charge": -0.94, "hydrogen_bonds_accepted": 0, "angle_from_the_leaving_atom": 122}]}, {"point": "saddle 1", "what": "Between the two ends of its descents, Si2–O7 forms.", "unstable_mode_per_cm": "59i", "that_mode_mostly_changes": ["Si2–O7"], "free_energy_at_25_C_kJ_per_mol": {"ωB97M-V": -50.6, "PBE0-D3(BJ)": -38.5, "r²SCAN-D4": -44.0, "LC-ωPBE-D3(BJ)": -46.3, "ωB97M-V in C-PCM": -58.3}, "energy_without_thermal_terms_by_ωB97M-V_kJ_per_mol": -126.4, "centre": "Si2", "centre's_charge": 1.98, "centre's_neighbours": [{"atoms": "Si2–O5", "group": "O(Si), which leaves", "length_ang": 1.697, "bond_order": 0.62, "charge": -1.03, "hydrogen_bonds_accepted": 0}, {"atoms": "Si2–F1", "group": "F", "length_ang": 1.681, "bond_order": 0.55, "charge": -0.61, "hydrogen_bonds_accepted": 0, "angle_from_the_leaving_atom": 90}, {"atoms": "Si2–F3", "group": "F", "length_ang": 1.639, "bond_order": 0.57, "charge": -0.61, "hydrogen_bonds_accepted": 0, "angle_from_the_leaving_atom": 100}, {"atoms": "Si2–F4", "group": "F", "length_ang": 1.699, "bond_order": 0.53, "charge": -0.64, "hydrogen_bonds_accepted": 0, "angle_from_the_leaving_atom": 164}, {"atoms": "Si2–O7", "group": "OH₂", "length_ang": 3.117, "bond_order": 0.04, "charge": -0.82, "hydrogen_bonds_accepted": 0, "angle_from_the_leaving_atom": 83}, {"atoms": "Si2–O14", "group": "OH", "length_ang": 1.701, "bond_order": 0.65, "charge": -0.88, "hydrogen_bonds_accepted": 1, "angle_from_the_leaving_atom": 89}]}, {"point": "intermediate 2", "what": "an adduct", "molecules": "Si₂H₆O₃F₃⁻ + C₄H₁₂N⁺ + 2 H₂O", "free_energy_at_25_C_kJ_per_mol": {"ωB97M-V": -58.7, "PBE0-D3(BJ)": -44.6, "r²SCAN-D4": -52.8, "LC-ωPBE-D3(BJ)": -54.6, "ωB97M-V in C-PCM": -66.8}, "energy_without_thermal_terms_by_ωB97M-V_kJ_per_mol": -143.3, "centre": "Si2", "centre's_charge": 1.93, "centre's_neighbours": [{"atoms": "Si2–O5", "group": "O(Si), which leaves", "length_ang": 1.722, "bond_order": 0.57, "charge": -1.04, "hydrogen_bonds_accepted": 0}, {"atoms": "Si2–F1", "group": "F", "length_ang": 1.717, "bond_order": 0.5, "charge": -0.64, "hydrogen_bonds_accepted": 0, "angle_from_the_leaving_atom": 91}, {"atoms": "Si2–F3", "group": "F", "length_ang": 1.689, "bond_order": 0.52, "charge": -0.64, "hydrogen_bonds_accepted": 0, "angle_from_the_leaving_atom": 95}, {"atoms": "Si2–F4", "group": "F", "length_ang": 1.709, "bond_order": 0.51, "charge": -0.65, "hydrogen_bonds_accepted": 0, "angle_from_the_leaving_atom": 173}, {"atoms": "Si2–O7", "group": "OH", "length_ang": 1.735, "bond_order": 0.58, "charge": -0.89, "hydrogen_bonds_accepted": 1, "angle_from_the_leaving_atom": 90}, {"atoms": "Si2–O14", "group": "OH₂", "length_ang": 2.013, "bond_order": 0.32, "charge": -0.7, "hydrogen_bonds_accepted": 0, "angle_from_the_leaving_atom": 89}]}, {"point": "saddle 2", "what": "Between the two ends of its descents, H32 moves from O13 to O5 and H35 moves from O14 to O13.", "unstable_mode_per_cm": "430i", "that_mode_mostly_changes": ["O5–H32", "O13–H32"], "free_energy_at_25_C_kJ_per_mol": {"ωB97M-V": -12.7, "PBE0-D3(BJ)": -5.3, "r²SCAN-D4": -17.8, "LC-ωPBE-D3(BJ)": -12.7, "ωB97M-V in C-PCM": -20.0}, "energy_without_thermal_terms_by_ωB97M-V_kJ_per_mol": -93.9, "centre": "Si2", "centre's_charge": 1.92, "centre's_neighbours": [{"atoms": "Si2–O5", "group": "O(Si), which leaves", "length_ang": 1.88, "bond_order": 0.42, "charge": -0.94, "hydrogen_bonds_accepted": 1}, {"atoms": "Si2–F1", "group": "F", "length_ang": 1.723, "bond_order": 0.48, "charge": -0.64, "hydrogen_bonds_accepted": 0, "angle_from_the_leaving_atom": 86}, {"atoms": "Si2–F3", "group": "F", "length_ang": 1.713, "bond_order": 0.5, "charge": -0.65, "hydrogen_bonds_accepted": 0, "angle_from_the_leaving_atom": 88}, {"atoms": "Si2–F4", "group": "F", "length_ang": 1.712, "bond_order": 0.51, "charge": -0.66, "hydrogen_bonds_accepted": 0, "angle_from_the_leaving_atom": 176}, {"atoms": "Si2–O7", "group": "OH", "length_ang": 1.759, "bond_order": 0.56, "charge": -0.9, "hydrogen_bonds_accepted": 1, "angle_from_the_leaving_atom": 90}, {"atoms": "Si2–O14", "group": "OH", "length_ang": 1.768, "bond_order": 0.55, "charge": -0.89, "hydrogen_bonds_accepted": 1, "angle_from_the_leaving_atom": 90}], "other_changing_bonds": [{"atoms": "O5–H32", "length_ang": 1.298, "bond_order": 0.33}, {"atoms": "O13–H32", "length_ang": 1.136, "bond_order": 0.49}, {"atoms": "O13–H35", "length_ang": 1.021, "bond_order": 0.67}, {"atoms": "O14–H35", "length_ang": 1.6, "bond_order": 0.16}]}, {"point": "intermediate 3", "what": "an adduct", "molecules": "Si₂H₆O₃F₃⁻ + C₄H₁₂N⁺ + 2 H₂O", "free_energy_at_25_C_kJ_per_mol": {"ωB97M-V": -35.7, "PBE0-D3(BJ)": -22.1, "r²SCAN-D4": -29.9, "LC-ωPBE-D3(BJ)": -30.8, "ωB97M-V in C-PCM": -43.5}, "energy_without_thermal_terms_by_ωB97M-V_kJ_per_mol": -119.2, "centre": "Si2", "centre's_charge": 1.93, "centre's_neighbours": [{"atoms": "Si2–O5", "group": "OH(Si), which leaves", "length_ang": 2.004, "bond_order": 0.31, "charge": -0.84, "hydrogen_bonds_accepted": 0}, {"atoms": "Si2–F1", "group": "F", "length_ang": 1.692, "bond_order": 0.51, "charge": -0.64, "hydrogen_bonds_accepted": 0, "angle_from_the_leaving_atom": 85}, {"atoms": "Si2–F3", "group": "F", "length_ang": 1.694, "bond_order": 0.52, "charge": -0.65, "hydrogen_bonds_accepted": 0, "angle_from_the_leaving_atom": 176}, {"atoms": "Si2–F4", "group": "F", "length_ang": 1.712, "bond_order": 0.5, "charge": -0.64, "hydrogen_bonds_accepted": 0, "angle_from_the_leaving_atom": 85}, {"atoms": "Si2–O7", "group": "OH", "length_ang": 1.736, "bond_order": 0.58, "charge": -0.94, "hydrogen_bonds_accepted": 0, "angle_from_the_leaving_atom": 85}, {"atoms": "Si2–O14", "group": "OH", "length_ang": 1.744, "bond_order": 0.57, "charge": -0.9, "hydrogen_bonds_accepted": 1, "angle_from_the_leaving_atom": 89}]}, {"point": "saddle 3", "what": "Between the two ends of its descents, Si2–O5 breaks.", "unstable_mode_per_cm": "65i", "that_mode_mostly_changes": ["Si2–O5"], "free_energy_at_25_C_kJ_per_mol": {"ωB97M-V": -27.1, "PBE0-D3(BJ)": -11.6, "r²SCAN-D4": -20.2, "LC-ωPBE-D3(BJ)": -18.8, "ωB97M-V in C-PCM": -31.6}, "energy_without_thermal_terms_by_ωB97M-V_kJ_per_mol": -104.3, "centre": "Si2", "centre's_charge": 1.96, "centre's_neighbours": [{"atoms": "Si2–O5", "group": "OH(Si), which leaves", "length_ang": 2.407, "bond_order": 0.16, "charge": -0.87, "hydrogen_bonds_accepted": 0}, {"atoms": "Si2–F1", "group": "F", "length_ang": 1.664, "bond_order": 0.55, "charge": -0.63, "hydrogen_bonds_accepted": 0, "angle_from_the_leaving_atom": 174}, {"atoms": "Si2–F3", "group": "F", "length_ang": 1.686, "bond_order": 0.52, "charge": -0.61, "hydrogen_bonds_accepted": 0, "angle_from_the_leaving_atom": 78}, {"atoms": "Si2–F4", "group": "F", "length_ang": 1.688, "bond_order": 0.53, "charge": -0.64, "hydrogen_bonds_accepted": 0, "angle_from_the_leaving_atom": 82}, {"atoms": "Si2–O7", "group": "OH", "length_ang": 1.734, "bond_order": 0.6, "charge": -0.89, "hydrogen_bonds_accepted": 1, "angle_from_the_leaving_atom": 86}, {"atoms": "Si2–O14", "group": "OH", "length_ang": 1.71, "bond_order": 0.65, "charge": -0.94, "hydrogen_bonds_accepted": 0, "angle_from_the_leaving_atom": 84}]}, {"point": "the products' complex", "molecules": "SiH₂O₂F₃⁻ + C₄H₁₂N⁺ + SiH₄O + 2 H₂O", "free_energy_at_25_C_kJ_per_mol": {"ωB97M-V": -77.8, "PBE0-D3(BJ)": -70.2, "r²SCAN-D4": -73.9, "LC-ωPBE-D3(BJ)": -74.8, "ωB97M-V in C-PCM": -86.5}, "energy_without_thermal_terms_by_ωB97M-V_kJ_per_mol": -151.4, "centre": "Si2", "centre's_charge": 1.99, "centre's_neighbours": [{"atoms": "Si2–O5", "group": "OH(Si), which leaves", "length_ang": 3.849, "bond_order": 0, "charge": -0.91, "hydrogen_bonds_accepted": 1}, {"atoms": "Si2–F1", "group": "F", "length_ang": 1.646, "bond_order": 0.58, "charge": -0.61, "hydrogen_bonds_accepted": 0}, {"atoms": "Si2–F3", "group": "F", "length_ang": 1.72, "bond_order": 0.49, "charge": -0.66, "hydrogen_bonds_accepted": 0}, {"atoms": "Si2–F4", "group": "F", "length_ang": 1.699, "bond_order": 0.5, "charge": -0.65, "hydrogen_bonds_accepted": 0}, {"atoms": "Si2–O7", "group": "OH", "length_ang": 1.67, "bond_order": 0.7, "charge": -0.92, "hydrogen_bonds_accepted": 0}, {"atoms": "Si2–O14", "group": "OH", "length_ang": 1.666, "bond_order": 0.69, "charge": -0.88, "hydrogen_bonds_accepted": 1}], "imaginary_modes_counted_as_real_per_cm": ["26i"]}], "barrier": {"at_25_C_kJ_per_mol": {"ωB97M-V": 71.8, "PBE0-D3(BJ)": 68.9, "r²SCAN-D4": 60.1, "LC-ωPBE-D3(BJ)": 68.0, "ωB97M-V in C-PCM": 71.3}, "range_over_the_methods_kJ_per_mol": 11.7, "that_range_as_percent_of_ωB97M-V's_barrier": 16, "by_ωB97M-V_it_runs": "from intermediate 1 to saddle 2", "its_parts_by_ωB97M-V_kJ_per_mol": {"energy_in_a_vacuum": 103.1, "the_continuum": -35.0, "zero_point_energy": -5.2, "thermal_enthalpy": -7.3, "minus_T_times_entropy": 16.2}, "the_same_rise_by_the_structures'_B3LYP-D4_kJ_per_mol": 69.5}, "rates": [{"celsius": 25, "barrier_by_ωB97M-V_kJ_per_mol": 71.8, "log10_of_the_rate_per_second_with_1_mol_per_L_of_etchant_with_its_parts_together": {"ωB97M-V": 0.2, "PBE0-D3(BJ)": 0.7, "r²SCAN-D4": 2.3, "LC-ωPBE-D3(BJ)": 0.9, "ωB97M-V in C-PCM": 0.3}}, {"celsius": 80, "barrier_by_ωB97M-V_kJ_per_mol": 74.2, "log10_of_the_rate_per_second_with_1_mol_per_L_of_etchant_with_its_parts_together": {"ωB97M-V": 1.9, "PBE0-D3(BJ)": 2.3, "r²SCAN-D4": 3.6, "LC-ωPBE-D3(BJ)": 2.4, "ωB97M-V in C-PCM": 2.0}}], "another_path": {"mechanism": "associative: the centre takes a new group, and the bond breaks afterwards", "points": ["the reactants' complex", "held point 1", "intermediate 1", {"point": "saddle 4", "what": "Between the two ends of its descents, Si2–O5 breaks.", "unstable_mode_per_cm": "48i", "that_mode_mostly_changes": ["Si2–O5"], "free_energy_at_25_C_kJ_per_mol": {"ωB97M-V": -4.3, "PBE0-D3(BJ)": -6.5, "r²SCAN-D4": -15.1, "LC-ωPBE-D3(BJ)": 0.9, "ωB97M-V in C-PCM": -10.6}, "energy_without_thermal_terms_by_ωB97M-V_kJ_per_mol": -71.3, "centre": "Si2", "centre's_charge": 2.09, "centre's_neighbours": [{"atoms": "Si2–O5", "group": "O(Si), which leaves", "length_ang": 3.03, "bond_order": 0.06, "charge": -1.05, "hydrogen_bonds_accepted": 2}, {"atoms": "Si2–F1", "group": "F", "length_ang": 1.601, "bond_order": 0.63, "charge": -0.58, "hydrogen_bonds_accepted": 0, "angle_from_the_leaving_atom": 173}, {"atoms": "Si2–F3", "group": "F", "length_ang": 1.591, "bond_order": 0.64, "charge": -0.57, "hydrogen_bonds_accepted": 0, "angle_from_the_leaving_atom": 73}, {"atoms": "Si2–F4", "group": "F", "length_ang": 1.592, "bond_order": 0.65, "charge": -0.56, "hydrogen_bonds_accepted": 0, "angle_from_the_leaving_atom": 73}, {"atoms": "Si2–O13", "group": "OH", "length_ang": 1.58, "bond_order": 0.88, "charge": -0.94, "hydrogen_bonds_accepted": 0, "angle_from_the_leaving_atom": 80}], "other_imaginary_modes_counted_as_real_per_cm": ["8i"]}, "the products' complex"], "barrier_at_25_C_kJ_per_mol": {"ωB97M-V": 80.2, "PBE0-D3(BJ)": 67.6, "r²SCAN-D4": 62.8, "LC-ωPBE-D3(BJ)": 81.6, "ωB97M-V in C-PCM": 80.7}}, "net_reaction": {"about": "That bond's reaction with the neutral reagent, between separate molecules in the continuum with no explicit water, each at 1 mol/L but for water, which is pure. Against eight measured equilibria, ωB97M-V's net reactions are 28 kJ/mol (109%) too favourable for the four in which HF replaces a borate's OH, and 6 (47%) off on average for the rest.", "smiles": "F[Si](F)(F)O[SiH3] + O >> O[SiH3] + O[Si](F)(F)F", "free_energy_at_25_C_kJ_per_mol": {"ωB97M-V": 1.5, "PBE0-D3(BJ)": 1.7, "r²SCAN-D4": 0.1, "LC-ωPBE-D3(BJ)": 3.7, "CCSD(T)": 4.0, "ωB97M-V in C-PCM": 2.2}, "energy_without_thermal_terms_by_ωB97M-V_kJ_per_mol": 16.2}, "other_saddles_or_held_points": {"about": "These are the structures' own B3LYP-D4 energies, with no thermal terms, above the reactants' complex. None is on the paths above.", "list": [{"between": ["intermediate 1", "an adduct"], "is_a_saddle": true, "energy_kJ_per_mol": -40.3, "changing_bonds_ang": ["O–H 1.36", "O–H 1.06", "O–H 1.45", "O–H 1.10"]}, {"between": ["the reactants' complex", "an adduct"], "is_a_saddle": false, "energy_kJ_per_mol": -2.9, "changing_bonds_ang": ["Si–O 3.37"]}]}, "starts_in_the_search": 7601, "series": ["Si–OSiH₃, with OH or F on the centre, in which what changes is the number of F groups on the centre", "Si–OSiH₃, with F or OSiH₃ on the centre, in which what changes is the number of OSiH₃ groups on the centre", "SiF₃ bound to another Si through O, in which what changes is the group that leaves", "Si–OSiH₃, with F or CH₃ on the centre, in which what changes is the number of CH₃ groups on the centre", "SiF₃ bound to SiH₃ through a bridge, in which what changes is the bridge", "SiF₃–OSiH₃ with each etchant"], "structures_ang": {"the separate cluster": ["F -0.840 -1.371 2.127", "Si -1.008 -0.107 1.184", "F -0.867 1.173 2.108", "F -2.503 -0.129 0.655", "O 0.038 -0.112 0.014", "Si 1.081 0.096 -1.262", "H 1.416 1.532 -1.351", "H 0.395 -0.367 -2.486", "H 2.287 -0.714 -0.989"], "the reactants' complex": ["F -1.175 1.807 -0.770", "Si -2.471 0.915 -0.593", "F -3.692 1.722 -1.197", "F -2.289 -0.399 -1.460", "O -2.703 0.572 0.927", "Si -3.151 -0.140 2.360", "O 1.740 1.782 -2.057", "C 1.343 -1.253 2.767", "N 1.533 -0.391 1.555", "C 0.798 -0.993 0.395", "C 2.994 -0.304 1.224", "C 1.003 0.984 1.833", "O -1.852 1.522 -3.930", "O 0.392 0.214 -3.649", "O -0.073 -2.187 -2.733", "H -4.541 0.263 2.658", "H -2.222 0.345 3.401", "H -3.046 -1.606 2.203", "H 1.107 1.997 -1.357", "H 1.724 -2.256 2.544", "H 1.898 -0.809 3.601", "H 0.272 -1.293 2.998", "H 0.910 -0.332 -0.471", "H -0.256 -1.100 0.670", "H 1.231 -1.977 0.182", "H 3.368 -1.318 1.038", "H 3.517 0.147 2.075", "H 3.110 0.317 0.329", "H 1.159 1.604 0.944", "H 1.548 1.398 2.690", "H -0.065 0.906 2.062", "H -0.988 0.992 -3.841", "H -2.541 0.854 -4.055", "H 0.834 0.152 -4.508", "H 1.224 1.168 -2.684", "H -0.751 -2.049 -2.056", "H 0.112 -1.253 -3.096"], "held point 1": ["F 4.124 -1.546 0.462", "Si 2.920 -0.723 -0.163", "F 3.572 0.303 -1.184", "F 2.307 0.164 0.998", "O 1.866 -1.626 -0.904", "Si 0.951 -2.996 -1.152", "O 1.509 -2.789 2.091", "C -1.308 2.289 -2.789", "N -0.916 1.900 -1.395", "C 0.460 2.417 -1.099", "C -1.891 2.487 -0.419", "C -0.924 0.406 -1.273", "O -0.669 -1.354 2.198", "O -1.951 -2.603 4.090", "O -0.110 1.134 2.714", "H -0.313 -2.870 -0.403", "H 0.683 -3.046 -2.605", "H 1.723 -4.182 -0.729", "H 2.105 -2.390 2.741", "H -1.301 3.383 -2.860", "H -0.583 1.854 -3.487", "H -2.313 1.899 -2.988", "H 0.725 2.131 -0.075", "H 0.453 3.508 -1.203", "H 1.161 1.968 -1.814", "H -2.890 2.103 -0.653", "H -1.867 3.579 -0.518", "H -1.591 2.188 0.592", "H -0.622 0.137 -0.255", "H -1.939 0.045 -1.479", "H -0.217 -0.002 -2.004", "H 0.667 -2.219 2.129", "H -1.119 -1.444 1.346", "H -1.460 -2.131 3.331", "H -1.560 -3.488 4.126", "H -0.331 0.167 2.482", "H 0.649 1.348 2.153"], "intermediate 1": ["F -2.172 3.258 2.285", "Si -1.339 2.117 1.437", "F -2.617 1.023 1.725", "F -0.121 3.293 1.154", "O -1.639 2.013 -0.213", "Si -1.091 2.912 -1.490", "O -0.230 1.150 2.190", "C 1.999 -1.612 0.629", "N 1.890 -0.798 -0.625", "C 2.738 -1.412 -1.697", "C 0.460 -0.768 -1.073", "C 2.359 0.601 -0.356", "O -2.125 -2.398 0.649", "O -0.890 -1.430 2.895", "O -2.982 -0.331 -0.941", "H -1.780 2.378 -2.689", "H 0.370 2.777 -1.683", "H -1.444 4.342 -1.326", "H -0.547 0.258 2.467", "H 3.049 -1.629 0.942", "H 1.376 -1.147 1.400", "H 1.646 -2.628 0.415", "H 2.382 -2.433 -1.880", "H 3.778 -1.426 -1.352", "H 2.643 -0.806 -2.605", "H 0.394 -0.174 -1.992", "H -0.142 -0.312 -0.282", "H 0.130 -1.796 -1.257", "H 1.720 1.037 0.420", "H 3.401 0.558 -0.019", "H 2.278 1.178 -1.284", "H -1.366 -1.794 2.106", "H -2.921 -2.910 0.857", "H -2.440 -1.658 0.071", "H -1.532 -1.481 3.619", "H -2.545 0.499 -0.643", "H -2.690 -0.450 -1.857"], "saddle 1": ["F -1.199 -3.286 1.546", "Si -1.321 -1.609 1.554", "F -0.137 -1.205 2.615", "F -2.536 -1.826 2.722", "O -0.452 -1.551 0.097", "Si 0.339 -2.662 -0.803", "O -3.630 -2.590 -0.296", "C 3.015 2.707 0.335", "N 1.962 1.640 0.314", "C 2.466 0.426 1.037", "C 0.723 2.145 0.991", "C 1.644 1.279 -1.105", "O -2.140 1.002 -1.312", "O -2.079 -0.153 1.109", "O -2.636 -1.361 -2.586", "H -0.560 -3.720 -1.327", "H 0.946 -1.954 -1.958", "H 1.435 -3.315 -0.038", "H -4.210 -1.926 0.104", "H 2.631 3.585 -0.198", "H 3.234 2.959 1.379", "H 3.912 2.320 -0.162", "H 1.679 -0.335 1.024", "H 3.364 0.064 0.523", "H 2.703 0.710 2.069", "H 0.368 3.030 0.450", "H 0.976 2.406 2.026", "H -0.035 1.355 0.971", "H 2.558 0.911 -1.585", "H 1.276 2.176 -1.618", "H 0.875 0.499 -1.099", "H -1.270 1.387 -1.493", "H -2.435 -0.464 -2.216", "H -2.787 0.119 1.709", "H -2.066 0.604 -0.404", "H -3.319 -1.211 -3.256", "H -3.296 -2.158 -1.117"], "intermediate 2": ["F 2.407 1.783 2.427", "Si 1.192 0.578 2.290", "F 2.259 -0.507 1.558", "F 1.635 0.037 3.849", "O 0.634 1.268 0.814", "Si 1.152 2.543 -0.053", "O -0.183 -0.480 2.299", "C -0.033 -2.395 -3.218", "N 0.048 -1.602 -1.949", "C -0.789 -0.366 -2.079", "C -0.460 -2.429 -0.805", "C 1.473 -1.215 -1.688", "O -2.195 2.607 2.089", "O 0.064 1.912 3.291", "O -2.568 0.054 1.269", "H 2.549 2.385 -0.540", "H 0.274 2.672 -1.246", "H 1.070 3.823 0.702", "H -0.227 -1.022 3.097", "H 0.579 -3.298 -3.103", "H -1.081 -2.664 -3.395", "H 0.347 -1.777 -4.039", "H -0.707 0.205 -1.148", "H -0.410 0.224 -2.922", "H -1.829 -0.665 -2.257", "H -1.502 -2.702 -1.009", "H -0.391 -1.833 0.112", "H 0.162 -3.328 -0.724", "H 1.821 -0.592 -2.520", "H 2.073 -2.130 -1.619", "H 1.516 -0.660 -0.744", "H -2.063 3.207 1.340", "H -2.535 -0.102 0.314", "H 0.566 2.716 3.500", "H -0.766 2.216 2.810", "H -1.659 -0.191 1.610", "H -2.424 1.728 1.686"], "saddle 2": ["F -2.694 -2.136 1.377", "Si -2.544 -0.504 0.846", "F -1.377 -0.222 2.068", "F -3.773 -0.030 1.939", "O -1.144 -1.113 -0.251", "Si -0.588 -2.662 -0.350", "O -3.696 -0.786 -0.453", "C 1.421 2.065 0.598", "N 2.379 0.912 0.635", "C 1.913 -0.091 1.647", "C 2.438 0.268 -0.717", "C 3.743 1.407 1.010", "O -1.035 0.635 -1.900", "O -2.319 1.136 0.224", "O -3.262 -0.198 -3.011", "H -1.625 -3.616 -0.816", "H 0.503 -2.649 -1.360", "H -0.024 -3.135 0.936", "H -4.079 -1.671 -0.389", "H 1.780 2.793 -0.139", "H 0.433 1.687 0.313", "H 1.384 2.517 1.596", "H 2.598 -0.946 1.630", "H 1.921 0.386 2.635", "H 0.894 -0.399 1.390", "H 2.774 1.015 -1.445", "H 1.436 -0.090 -0.975", "H 3.143 -0.570 -0.673", "H 3.681 1.884 1.995", "H 4.071 2.131 0.255", "H 4.427 0.551 1.043", "H -0.956 -0.274 -1.223", "H -1.778 0.373 -2.528", "H -1.826 1.678 0.855", "H -1.531 1.147 -1.168", "H -3.486 -0.474 -2.072", "H -3.203 -1.022 -3.518"], "intermediate 3": ["F -0.613 -1.291 -1.537", "Si -2.211 -0.885 -1.158", "F -2.725 -0.998 -2.768", "F -1.817 0.767 -1.370", "O -1.517 -0.648 0.706", "Si -2.489 -0.129 1.971", "O -3.752 -0.455 -0.483", "C 2.281 0.358 -0.889", "N 2.002 1.689 -0.257", "C 1.362 1.482 1.082", "C 1.073 2.472 -1.137", "C 3.286 2.443 -0.087", "O -0.688 -4.172 0.286", "O -2.502 -2.566 -0.795", "O 0.554 -2.052 1.378", "H -3.565 -1.089 2.294", "H -3.021 1.219 1.691", "H -1.569 -0.049 3.134", "H 1.347 -1.806 0.879", "H 2.944 -0.208 -0.224", "H 1.331 -0.171 -1.027", "H 2.768 0.530 -1.857", "H 2.050 0.905 1.711", "H 0.427 0.934 0.938", "H 1.166 2.464 1.530", "H 0.890 3.446 -0.668", "H 1.553 2.606 -2.114", "H 0.137 1.912 -1.240", "H 3.062 3.410 0.380", "H 3.736 2.591 -1.075", "H 3.953 1.855 0.554", "H -1.382 -3.598 -0.154", "H -0.239 -4.632 -0.439", "H -0.667 -1.156 0.942", "H -3.399 -2.720 -0.472", "H -4.010 0.449 -0.704", "H 0.241 -2.909 0.980"], "saddle 3": ["F 1.391 3.133 0.492", "Si -0.205 2.689 0.324", "F -0.115 1.248 1.194", "F -0.697 3.433 1.756", "O -2.497 1.957 0.311", "Si -3.001 0.768 1.358", "O -0.020 1.723 -1.105", "C 2.663 -3.105 0.405", "N 1.942 -1.792 0.408", "C 2.116 -1.123 -0.922", "C 2.505 -0.912 1.484", "C 0.483 -2.020 0.668", "O -1.333 -0.398 -2.066", "O -0.829 4.041 -0.516", "O -3.314 1.475 -2.202", "H -4.480 0.648 1.262", "H -2.416 -0.555 1.034", "H -2.632 1.175 2.728", "H 0.156 2.226 -1.911", "H 3.726 -2.919 0.212", "H 2.530 -3.579 1.385", "H 2.236 -3.734 -0.385", "H 3.188 -0.960 -1.090", "H 1.578 -0.169 -0.907", "H 1.704 -1.780 -1.698", "H 2.378 -1.419 2.448", "H 3.569 -0.747 1.277", "H 1.955 0.036 1.475", "H -0.021 -1.048 0.687", "H 0.378 -2.525 1.635", "H 0.081 -2.648 -0.137", "H -2.835 1.873 -0.623", "H -1.493 -1.048 -1.365", "H -0.961 3.921 -1.465", "H -0.804 0.325 -1.631", "H -2.713 0.691 -2.270", "H -4.214 1.119 -2.250"], "the products' complex": ["F 3.542 -1.380 -2.771", "Si 2.451 -0.848 -1.659", "F 2.885 0.772 -2.044", "F 2.041 -2.459 -1.307", "O -1.232 -1.964 -1.605", "Si -1.174 -3.406 -0.805", "O 2.963 -0.651 -0.082", "C -0.360 -0.363 1.435", "N -0.111 1.041 1.900", "C 0.167 1.917 0.717", "C 1.069 1.059 2.825", "C -1.322 1.548 2.622", "O -2.590 0.436 -1.596", "O 0.887 -0.589 -2.171", "O -0.412 1.743 -2.705", "H -2.582 -3.816 -0.588", "H -0.481 -4.448 -1.605", "H -0.496 -3.285 0.510", "H -0.568 1.885 -3.650", "H -0.564 -0.988 2.312", "H -1.220 -0.357 0.758", "H 0.534 -0.717 0.912", "H 0.342 2.939 1.074", "H -0.702 1.887 0.051", "H 1.054 1.535 0.200", "H 1.234 2.091 3.157", "H 0.850 0.412 3.682", "H 1.944 0.689 2.279", "H -2.173 1.525 1.931", "H -1.512 0.897 3.483", "H -1.127 2.575 2.954", "H -2.222 -0.478 -1.560", "H -3.368 0.373 -2.169", "H -0.369 -1.490 -1.822", "H 0.596 0.323 -2.413", "H 3.279 0.244 0.110", "H -1.251 1.347 -2.361"], "saddle 4": ["F 1.908 3.319 -0.071", "Si 1.184 2.302 -1.074", "F 2.101 1.004 -0.996", "F 1.407 2.974 -2.500", "O 0.123 0.342 -3.126", "Si 0.511 0.748 -4.631", "O 0.257 -1.995 -2.003", "C 0.593 -1.275 3.739", "N 0.137 -0.411 2.602", "C -1.360 -0.322 2.608", "C 0.718 0.963 2.756", "C 0.595 -1.009 1.306", "O -0.307 2.160 -0.573", "O -2.012 0.791 -1.823", "O -2.185 -1.813 -0.797", "H 1.977 0.984 -4.821", "H 0.146 -0.308 -5.633", "H -0.174 1.996 -5.096", "H 0.317 -2.670 -2.694", "H 1.688 -1.330 3.716", "H 0.252 -0.824 4.678", "H 0.158 -2.273 3.613", "H -1.768 -1.333 2.492", "H -1.673 0.314 1.772", "H -1.679 0.113 3.562", "H 0.352 1.587 1.933", "H 0.391 1.373 3.718", "H 1.811 0.885 2.723", "H 1.690 -1.044 1.305", "H 0.230 -0.383 0.487", "H 0.178 -2.019 1.224", "H 0.252 -1.105 -2.492", "H -1.048 1.594 -1.032", "H -1.242 0.573 -2.463", "H -2.191 -0.066 -1.373", "H -2.046 -1.869 0.160", "H -1.290 -1.972 -1.196"]}, "run_times": ["search by a learned potential (OrbMol-v2) plus a model of solvation (37 atoms): 1,146 s on 32 vCPUs (AMD EPYC).", "convergence of saddles, with the descents to their ends, by B3LYP-D4 in C-PCM water, in PySCF, 8 runs (37 atoms): 402 to 1,949 s each on 16 vCPUs (AMD EPYC, Intel Xeon).", "relaxation of the lowest candidates by B3LYP-D4 in C-PCM water, in PySCF, 5 runs (37 atoms): 818 to 1,210 s each on 16 vCPUs (AMD EPYC, Intel Xeon).", "vibrations by B3LYP-D4 in C-PCM water, in PySCF, 10 runs (37 atoms): 1,154 to 1,622 s each on 32 vCPUs (AMD EPYC, Intel Xeon).", "def2-TZVPD single points in PySCF, in four functionals in SMD water, and in ωB97M-V also in C-PCM and a vacuum, 12 runs (37 atoms): 1,033 to 1,917 s each on 8 vCPUs (AMD EPYC, Intel Xeon).", "search by a learned potential (OrbMol-v2) plus a model of solvation, 4 runs (3 to 9 atoms): 10 to 175 s each on 4 vCPUs (AMD EPYC).", "relaxation of the lowest candidates by B3LYP-D4 in C-PCM water, in PySCF, 4 runs (3 to 9 atoms): 16 to 142 s each on 4 vCPUs (AMD EPYC).", "vibrations by B3LYP-D4 in C-PCM water, in PySCF, 4 runs (3 to 9 atoms): 7 to 130 s each on 4 vCPUs (AMD EPYC).", "search by a learned potential (OrbMol-v2) plus a model of solvation (28 atoms): 2,044 s on 16 vCPUs (AMD EPYC).", "relaxation of the lowest candidates by B3LYP-D4 in C-PCM water, in PySCF (28 atoms): 419 s on 8 vCPUs (AMD EPYC).", "vibrations by B3LYP-D4 in C-PCM water, in PySCF (28 atoms): 659 s on 16 vCPUs (AMD EPYC).", "def2-TZVPD single points in PySCF, in four functionals in SMD water, and in ωB97M-V also in C-PCM and a vacuum, 5 runs (3 to 28 atoms): 18 to 758 s each on 4 vCPUs (AMD EPYC)."]}